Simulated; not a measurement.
{"series": "Selective deposition: each inhibitor on bare C54-TiSi₂(001)", "what_changes": "the inhibitor", "about": "These values are gathered from the members' own records, and the series may have further members that aren't given here. A pair of members is compared in the methods that have both. The methods disagree on it if two put it in opposite orders, each by more than any stated margin, and it's otherwise too close to tell if one is within that margin. Signs are counted likewise. A percentage is null where the mean size is within the margin. Agreement between methods doesn't show that they're right.", "quantities": [{"quantity": "the whole molecule's adsorption energy, in eV", "methods_and_checks": ["Plane-wave PAW DFT on slabs in the DFT code. Learned potentials proposed the structures, r²SCAN+rVV10 converged them, and any other method is a single point on those. Energies have no zero-point terms. The fastest of the searched reactions is taken for each member, by transition-state theory at 250 °C and 10 Pa, so its sort can change along the series. No rate can exceed the gas's collisions with a site. A star marks what is bound to the surface, and an amorphous face is one small patch, whose sites may not be typical. A product can fall back until its by-product leaves, or until a further step uses it up, which is assumed to take a second. An H atom that splits off an arriving molecule on a metal is assumed not to return. This method's transition states missed our check against measurements: r²SCAN+rVV10 put 18 of 19, mostly of small molecules on silicon and metals, lower against the gas than experiments do, and was off by 0.38 eV on average (76% of their mean size, or 3.7 decades in a rate at 250 °C), and rev-vdW-DF2 by 0.30 eV (59%). A second check judged r²SCAN+rVV10's mean errors by pass marks that we fixed beforehand. Its measurements are mostly of small molecules, and its desorptions mostly of weakly bound ones, near 200 K. The 55 free-energy barriers to desorption from metals were 22% off, mostly too high, which passes, but is no better than guessing one value for all (rev-vdW-DF2 was 30% off, mostly too low, and misses). Without Au and Ag r²SCAN+rVV10's error is 32%, which would miss. The 31 on bare oxides and graphite were 18% off, which passes (rev-vdW-DF2 was 29% off, and misses). The 20 prefactors of desorption were 1.5 decades off, mostly too high, which only just passes, but is no better than guessing one value for all. The 16 free-energy barriers to a first reaction on metals were 26% off, mostly too low, which misses (rev-vdW-DF2 was 26% off, mostly too low, and misses). The 14 free-energy barriers to a layer's decomposition on metals were 51% off, mostly too high, which misses, and is no better than guessing one value for all (rev-vdW-DF2 was 50% off, and misses). The worst was four times too high, in a perfect layer that left its fragments no free site, and 3 more layers gave no value. The 10 chances that a precursor reacts at a collision were 4.2 decades off, too high in 8, which misses, and is no better than guessing one value for all (rev-vdW-DF2 was 4.0 decades off, too high in 8, and misses). About half of those references are our estimates from the dose that saturates a face, whereas the calculation is for its best site. The 12 chances that H₂ or CH₄ reacts at a collision with a metal were 1.6 decades off, too high in 12, which passes (rev-vdW-DF2 was 1.0 decades off, too high in 10, and passes). The 43 full layers' densities were 27% off, which misses. On metals the outcome was right for 42 of 43 molecules that react on heating, and 18 of 27 that leave whole, which misses. Another 5 of its slowest cases hadn't ended. No rate was checked for a precursor of Mo, Ru or Hf, on a native oxide, or for any precursor on a layer. These are calculated steps on ideal slabs, and no forecast of whether or where a film grows, even where the methods agree. A rule that we built on such steps called 22 of 50 published cases of selective deposition rightly (44%), where always saying “no selectivity” gets 25."], "members": [{"member": "AcOH [acetic acid]", "note": "The face has rearranged under the bound molecule, in that 3 of its Si–Si bonds parted. The binding includes that, and no barrier to it was searched for.", "r²SCAN+rVV10": -2.24, "rev-vdW-DF2": -2.06, "optB88-vdW": -2.1}, {"member": "BuPO₃H₂ [butylphosphonic acid]", "r²SCAN+rVV10": -2.43, "rev-vdW-DF2": -2.37, "optB88-vdW": -2.42}, {"member": "BuSH [butanethiol]", "r²SCAN+rVV10": -1.44, "rev-vdW-DF2": -1.38, "optB88-vdW": -1.43}, {"member": "EtOH [ethanol]", "r²SCAN+rVV10": -1.24, "rev-vdW-DF2": -1.15, "optB88-vdW": -1.2}, {"member": "Hacac [acetylacetone (enol)]", "r²SCAN+rVV10": -2.45, "rev-vdW-DF2": -2.29, "optB88-vdW": -2.38}, {"member": "SiMe₂(NMe₂)₂ [bis(dimethylamino)dimethylsilane]", "r²SCAN+rVV10": -1.28, "rev-vdW-DF2": -1.21, "optB88-vdW": -1.32}, {"member": "SiMe₃(NMe₂) [(dimethylamino)trimethylsilane]", "note": "The face has rearranged under the bound molecule, in that 2 of its Si–Si and 2 of its Ti–Si bonds parted. The binding includes that, and no barrier to it was searched for.", "r²SCAN+rVV10": -1.21, "rev-vdW-DF2": -1.01, "optB88-vdW": -1.23}, {"member": "aniline", "note": "The face has rearranged under the bound molecule, in that 3 of its Si–Si and 2 of its Ti–Si bonds parted. The binding includes that, and no barrier to it was searched for.", "r²SCAN+rVV10": -1.75, "rev-vdW-DF2": -1.53, "optB88-vdW": -1.71}, {"member": "butanal", "note": "The bound molecule has a bond far longer than in the gas (C–O, by 21%), so it's only loosely called whole.", "r²SCAN+rVV10": -2.45, "rev-vdW-DF2": -2.27, "optB88-vdW": -2.32}, {"member": "hexyne [3-hexyne]", "note": "The bound molecule has a bond far longer than in the gas (C–C, by 22%), so it's only loosely called whole.", "r²SCAN+rVV10": -3.01, "rev-vdW-DF2": -2.8, "optB88-vdW": -2.72}, {"member": "pyridine", "r²SCAN+rVV10": -1.53, "rev-vdW-DF2": -1.46, "optB88-vdW": -1.42}]}, {"quantity": "the energy of the fastest reaction's top, from the reactants, in eV"}, {"quantity": "the fastest reaction's barrier from the bound molecule, in eV"}, {"quantity": "the fastest reaction's effective free-energy barrier G at 250 °C and 10 Pa, in eV, such that its rate for a site is (kT/h) exp(−G/kT)", "methods_and_checks": ["Plane-wave PAW DFT on slabs in the DFT code. Learned potentials proposed the structures, r²SCAN+rVV10 converged them, and any other method is a single point on those. Energies have no zero-point terms. The fastest of the searched reactions is taken for each member, by transition-state theory at 250 °C and 10 Pa, so its sort can change along the series. No rate can exceed the gas's collisions with a site. A star marks what is bound to the surface, and an amorphous face is one small patch, whose sites may not be typical. A product can fall back until its by-product leaves, or until a further step uses it up, which is assumed to take a second. An H atom that splits off an arriving molecule on a metal is assumed not to return. This method's transition states missed our check against measurements: r²SCAN+rVV10 put 18 of 19, mostly of small molecules on silicon and metals, lower against the gas than experiments do, and was off by 0.38 eV on average (76% of their mean size, or 3.7 decades in a rate at 250 °C), and rev-vdW-DF2 by 0.30 eV (59%). A second check judged r²SCAN+rVV10's mean errors by pass marks that we fixed beforehand. Its measurements are mostly of small molecules, and its desorptions mostly of weakly bound ones, near 200 K. The 55 free-energy barriers to desorption from metals were 22% off, mostly too high, which passes, but is no better than guessing one value for all (rev-vdW-DF2 was 30% off, mostly too low, and misses). Without Au and Ag r²SCAN+rVV10's error is 32%, which would miss. The 31 on bare oxides and graphite were 18% off, which passes (rev-vdW-DF2 was 29% off, and misses). The 20 prefactors of desorption were 1.5 decades off, mostly too high, which only just passes, but is no better than guessing one value for all. The 16 free-energy barriers to a first reaction on metals were 26% off, mostly too low, which misses (rev-vdW-DF2 was 26% off, mostly too low, and misses). The 14 free-energy barriers to a layer's decomposition on metals were 51% off, mostly too high, which misses, and is no better than guessing one value for all (rev-vdW-DF2 was 50% off, and misses). The worst was four times too high, in a perfect layer that left its fragments no free site, and 3 more layers gave no value. The 10 chances that a precursor reacts at a collision were 4.2 decades off, too high in 8, which misses, and is no better than guessing one value for all (rev-vdW-DF2 was 4.0 decades off, too high in 8, and misses). About half of those references are our estimates from the dose that saturates a face, whereas the calculation is for its best site. The 12 chances that H₂ or CH₄ reacts at a collision with a metal were 1.6 decades off, too high in 12, which passes (rev-vdW-DF2 was 1.0 decades off, too high in 10, and passes). The 43 full layers' densities were 27% off, which misses. On metals the outcome was right for 42 of 43 molecules that react on heating, and 18 of 27 that leave whole, which misses. Another 5 of its slowest cases hadn't ended. No rate was checked for a precursor of Mo, Ru or Hf, on a native oxide, or for any precursor on a layer. These are calculated steps on ideal slabs, and no forecast of whether or where a film grows, even where the methods agree. A rule that we built on such steps called 22 of 50 published cases of selective deposition rightly (44%), where always saying “no selectivity” gets 25."], "members": [{"member": "AcOH [acetic acid]", "note": "AcOH → OAc* + H*, by O–H scission. In r²SCAN+rVV10 that rate is 10^4.5 s⁻¹. Even unreacted, the molecule stays bound for over a second. The face has rearranged under the bound molecule, in that 3 of its Si–Si bonds parted. The binding includes that, and no barrier to it was searched for.", "r²SCAN+rVV10": 0.89, "rev-vdW-DF2": 0.89, "optB88-vdW": 0.89}, {"member": "BuSH [butanethiol]", "note": "BuSH → SBu* + H*, by S–H scission. In r²SCAN+rVV10 that rate is 10^4.4 s⁻¹.", "r²SCAN+rVV10": 0.9, "rev-vdW-DF2": 0.9, "optB88-vdW": 0.9}, {"member": "EtOH [ethanol]", "note": "EtOH → OEt* + H*, by O–H scission. In r²SCAN+rVV10 that rate is 10^4.5 s⁻¹.", "r²SCAN+rVV10": 0.88, "rev-vdW-DF2": 0.88, "optB88-vdW": 0.88}, {"member": "Hacac [acetylacetone (enol)]", "note": "Hacac → acac* + H*, by O–H scission. In r²SCAN+rVV10 that rate is 10^4.3 s⁻¹. Even unreacted, the molecule stays bound for over a second.", "r²SCAN+rVV10": 0.91, "rev-vdW-DF2": 0.9, "optB88-vdW": 0.91}, {"member": "SiMe₂(NMe₂)₂ [bis(dimethylamino)dimethylsilane]", "note": "SiMe₂(NMe₂)₂ → SiMe₂(NMe₂)* + NMe₂*, with further changes of bonds. Another proposed path, which might be lower, came to nothing in DFT. Bonds other than its own changed too, and the energies include that. No value is given, since a reaction is crossed far faster than any lasts, so that the rate would rest on what happens next."}, {"member": "SiMe₃(NMe₂) [(dimethylamino)trimethylsilane]", "note": "SiMe₃(NMe₂) → C₅H₁₄NSi* + H*, by C–H scission. In r²SCAN+rVV10 that rate is 10^0.4 s⁻¹. By r²SCAN+rVV10 at 250 °C its H could return within a second, so its rate holds only if that H is carried off. The face has rearranged under the bound molecule, in that 2 of its Si–Si and 2 of its Ti–Si bonds parted. The binding includes that, and no barrier to it was searched for.", "r²SCAN+rVV10": 1.31, "rev-vdW-DF2": 1.31, "optB88-vdW": 1.31}, {"member": "aniline", "note": "aniline → NHPh* + H*, by N–H scission, with further changes of bonds. Bonds other than its own changed too, and the energies include that. In r²SCAN+rVV10 that rate is 10^4.0 s⁻¹. By r²SCAN+rVV10 at 250 °C its H could return within a second, so its rate holds only if that H is carried off. The face has rearranged under the bound molecule, in that 3 of its Si–Si and 2 of its Ti–Si bonds parted. The binding includes that, and no barrier to it was searched for.", "r²SCAN+rVV10": 0.93, "rev-vdW-DF2": 0.91}, {"member": "butanal", "note": "butanal → C₄H₇O* + H*, by C–H scission. In r²SCAN+rVV10 that rate is 10^4.4 s⁻¹. By r²SCAN+rVV10 at 250 °C its H could return within a second, so its rate holds only if that H is carried off. Even unreacted, the molecule stays bound for over a second. The bound molecule has a bond far longer than in the gas (C–O, by 21%), so it's only loosely called whole.", "r²SCAN+rVV10": 0.89, "rev-vdW-DF2": 0.89, "optB88-vdW": 0.89}, {"member": "hexyne [3-hexyne]", "note": "hexyne → C₆H₉* + H*, by C–H scission. In r²SCAN+rVV10 that rate is 10^4.4 s⁻¹. By r²SCAN+rVV10 at 250 °C its H could return within a second, so its rate holds only if that H is carried off. Even unreacted, the molecule stays bound for over a second. The bound molecule has a bond far longer than in the gas (C–C, by 22%), so it's only loosely called whole.", "r²SCAN+rVV10": 0.9, "rev-vdW-DF2": 0.9, "optB88-vdW": 0.9}, {"member": "pyridine", "note": "pyridine → C₅H₄N* + H*, by C–H scission. In r²SCAN+rVV10 that rate is 10^4.4 s⁻¹. By r²SCAN+rVV10 at 250 °C its H could return within a second, so its rate holds only if that H is carried off.", "r²SCAN+rVV10": 0.9, "rev-vdW-DF2": 0.9, "optB88-vdW": 0.9}]}]}